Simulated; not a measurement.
{"formula": "InNbO4", "space_group": "P2/c", "property": "Raman spectrum", "method": {"name": "harmonic modes at Γ, from force constants, Born charges and Raman tensors by perturbation theory in r²SCAN, with Placzek's formula for a powder's areas at 532 nm and 300 K, off resonance", "program": "The DFT code, with our own scripts for the modes, their symmetries and their areas", "known_error": "In our tests on 40 insulators, half of 110 measured Raman lines were met within 1.4%, and nine in ten within 7%; the line of largest area was the one that is measured strongest in 8 of 10 crystals (whose spectra we took from memory), and no efficiency was set against a measured one."}, "notes": ["Strongest means of largest area. Widths aren't calculated, and a narrow line may stand taller.", "The remaining notes are on the crystal's structure and ground state.", "In a wide-gap oxide of Ti, V, Nb, Ta, Mo or W, the gap in r²SCAN is typically 0 to 15% below the measured edge of absorption, by our tests."], "caution": "Some of these results are doubtful; see the notes after them.", "structure": {"cell": {"a": 4.859, "b": 5.797, "c": 5.153, "beta": 91.02}, "sites": [["In", "2e", 0, 0.1812, 0.25], ["Nb", "2f", 0.5, 0.6783, 0.25], ["O", "4g", 0.2404, 0.1188, 0.5985], ["O", "4g", 0.2851, 0.3974, 0.0615]], "relaxed_in": "r²SCAN", "starting_structure": "a measured one from the Crystallography Open Database"}, "values": {"lines_allowed_by_symmetry": 18, "strongest_line_cm-1": 496, "strongest_line_percent_of_area": 14, "strongest_line_efficiency_1e-9_per_cm_per_sr": 170, "total_efficiency_1e-9_per_cm_per_sr": 1200, "lines": [{"frequency_cm-1": 119, "symmetry": "Bg", "area_percent_of_strongest": 40, "kinetic_energy_and_motion": "In 58%, Nb 35%"}, {"frequency_cm-1": 182, "symmetry": "Bg", "area_percent_of_strongest": 61, "kinetic_energy_and_motion": "O 47%, Nb 38%, In 15%"}, {"frequency_cm-1": 240, "symmetry": "Ag", "area_percent_of_strongest": 45, "kinetic_energy_and_motion": "Nb 36%, O 34%, In 30%"}, {"frequency_cm-1": 277, "symmetry": "Ag", "area_percent_of_strongest": 57, "kinetic_energy_and_motion": "O 74%, Nb 24%"}, {"frequency_cm-1": 349, "symmetry": "Ag", "area_percent_of_strongest": 85, "kinetic_energy_and_motion": "O 98%"}, {"frequency_cm-1": 398, "symmetry": "Ag", "area_percent_of_strongest": 62, "kinetic_energy_and_motion": "O 96%"}, {"frequency_cm-1": 496, "symmetry": "Ag", "area_percent_of_strongest": 100, "kinetic_energy_and_motion": "O 98%; stretches Nb–O"}, {"frequency_cm-1": 629, "symmetry": "Bg", "area_percent_of_strongest": 42, "kinetic_energy_and_motion": "O 96%; stretches Nb–O"}, {"frequency_cm-1": 807, "symmetry": "Ag", "area_percent_of_strongest": 96, "kinetic_energy_and_motion": "O 97%; stretches Nb–O"}], "other_lines_cm-1": [121, 151, 196, 292, 332, 407, 461, 647, 672], "optical_modes_by_where_symmetry_allows_them": {"Raman": "8Ag + 10Bg", "infrared": "7Au + 8Bu"}, "mean_electronic_permittivity": 4.84}, "measured": ["The measured highest Raman-active phonon that isn't an LO mode is 817 cm⁻¹, at room temperature, by Raman spectroscopy, on a polycrystal (Garg et al., Inorganic Chemistry, 2017).", "A measured frequency includes anharmonicity, which a harmonic one leaves out, and a mode that the measurement doesn't see can lie higher."], "ground_state": {"method": "r²SCAN", "program": "dft", "energy_above_hull_meV_per_atom": 0, "magnetic_order": "none"}, "notes_on_the_results": {"notes": ["Of the 18 lines, 9 are described in full. What is described has about 82% of the area, and takes in the 8 strongest.", "The line at 807 cm⁻¹ is 96% as strong as the strongest, so a small error could make them change places.", "A separate calculation of its harmonic spectrum, by frozen waves, found no imaginary mode at its own wavevectors."]}, "run_times": {"this_property": ["r²SCAN DFPT Γ-point phonons, permittivity and Born charges with their ground state (12 atoms, 72 k-points, 288-point k-mesh for the field's response in a reduced basis): 4.5 min on 16 vCPUs (AMD EPYC).", "r²SCAN DFPT Raman tensors and χ⁽²⁾ with their ground state (12 atoms, 36 k-points, 144-point k-mesh for the field's response in a reduced basis): 5.4 min on 16 vCPUs (Intel Xeon).", "Together these used 2.6 vCPU-hours."]}}